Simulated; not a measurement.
{"formula": "CoSe2", "space_group": "Pa-3", "property": "relaxed structure and ground state", "method": {"name": "LDA", "program": "dft", "in_general": "The crystal is relaxed with density functional theory in a plane-wave PAW code, using LDA, the local density approximation, with spin. DFT starts from a learned potential's guess (PET-MAD or PET-OMat) where that lies near the starting structure, and from the starting structure too where the guess goes far. A few collinear magnetic orders are tried wherever a moment survives, and the relaxation keeps the starting symmetry unless such an order lowers it. All this is at 0 K, for perfectly ordered crystals, without zero-point energy, spin–orbit coupling, a Hubbard U or long-range dispersion forces.", "caveats": ["Its PAW files were made for PBE, and in tests two programs' LDA formation energies typically differed by 0.01 eV per atom, and by 0.02 in oxides."]}, "values": {"volume_Å3_per_atom": 15.3, "density_g_per_cm3": 7.85, "formation_energy_eV_per_atom": -0.413, "band_gap_eV": 0.0, "magnetic_order": "none"}, "structure": {"cell": {"a": 5.683}, "sites": [["Co", "4a", 0, 0, 0], ["Se", "8c", 0.3706, 0.3706, 0.3706]], "relaxed_in": "LDA", "starting_structure": "a measured one from the Crystallography Open Database", "before_relaxation": {"space_group": "Pa-3", "cell": {"a": 5.859}, "sites": [["Co", "4a", 0, 0, 0], ["Se", "8c", 0.3795, 0.3795, 0.3795]]}}, "measured": ["Measured at an unlisted temperature: a = 5.859 Å (Acta Chemica Scandinavica, 1969; COD 9012536). The relaxed volume is 8.7% smaller. In the measured cell, the relaxed fractional coordinates put every atom within 0.09 Å of its measured place."], "notes_on_the_results": {"notes": ["Relaxed CoSe₂: space group Pa-3, 12 atoms in the primitive cell, 15.30 Å³ per atom, 7.85 g/cm³", "Neighbours: Co has 6 Se at 2.35 Å [CoSe₆ octahedron, angles 84 to 96°]. Se has 3 Co at 2.35 Å and 1 Se at 2.55 Å.", "Formation energy: −0.413 eV per atom, from ferromagnetic hcp Co (space group P6_3/mmc) and trigonal Se (space group P3_121).", "Magnetism: no moments. No lower state came from starting with parallel or opposed spins.", "Band gap (LDA): none, so it is a metal. The density of states at the Fermi level, averaged over about 0.1 eV, is 0.84 per eV per atom."]}, "run_times": {"this_calculation": ["LDA single point, 9 runs (12 atoms): from 7 s (54 k-points, spin-polarised) to 21 s (256 k-points, spin-polarised, light settings) on 4 vCPUs, summing to 1.8 min.", "LDA single point, 8 runs (spin-polarised, light settings): from 8 s (24 atoms, 5×5×5 k-mesh) to 23 s (24 atoms, 128 k-points) on 16 vCPUs (AMD EPYC), summing to 2.0 min.", "LDA relaxation (12 atoms, 250 k-points, 4 steps): 10 s on 4 vCPUs (AMD EPYC).", "LDA single point with band energies (12 atoms, 250 k-points, bands at 69 k-points): 14 s on 4 vCPUs (AMD EPYC).", "Together these used 41 vCPU-minutes."]}}